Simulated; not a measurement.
{"formula": "K2BaNpF8", "space_group": "I-4m2", "property": "electric field gradients and quadrupole couplings", "method": {"name": "r²SCAN+U (U = 1 eV on Np)", "program": "dft", "known_error": "In our tests on 74 crystals, none a known magnet or with a U, 83 quadrupole couplings lay typically 10% from the measured ones, but small ones can be far off, and in four salts with nearly degenerate d orbitals Fe's Mössbauer splittings were mostly 1.6 to 3 times too large."}, "notes": ["The gradients are for atoms at rest. Vzz is the tensor's principal value of largest size. A coupling is the size of eQVzz/h, for the isotope's tabulated quadrupole moment Q (Stone, IAEA, INDC(NDS)-0833, 2021). A site's number counts its element's sites in the structure's order.", "Spin–orbit coupling is left out, which can move the gradients at and beside Np. In our tests it moved some heavy elements' by next to nothing, and Bi's in Bi₂Se₃ by over half.", "The gradients are those of the magnetic state, whose order, uneven filling of the orbitals or slight distortion can give a site a gradient or an asymmetry that the structure's symmetry forbids. Where it makes a site's atoms differ, the largest is given. An NQR line leaves out the hyperfine field of that order, which would split it.", "The remaining notes are on the crystal's structure and ground state.", "The ground state's moments on neptunium are the spins alone, without the orbital moments that spin–orbit coupling brings. The real moments on neptunium, and their order, may be quite different, or they may vanish.", "With spin–orbit coupling a gap in r²SCAN+U is usually too narrow, so it needn't be nearer the real one than the gap without.", "r²SCAN+U can choose the wrong magnetic order, or give one to a crystal that really has none."], "caution": "The crystal's structure or ground state is in some doubt; see the notes after the results.", "values": {"sites": {"K1": {"Vzz_1e21_V_per_m2": -0.83, "asymmetry": 0.0, "Vzz_axis": "along c", "isotope": "39K", "quadrupole_coupling_size_MHz": 1.22, "highest_NQR_line_MHz": 0.608}, "K2": {"Vzz_1e21_V_per_m2": 2.12, "asymmetry": 0.0, "Vzz_axis": "along c", "isotope": "39K", "quadrupole_coupling_size_MHz": 3.09, "highest_NQR_line_MHz": 1.54}, "Ba": {"Vzz_1e21_V_per_m2": -4.54, "asymmetry": 0.0, "isotope": "137Ba", "quadrupole_coupling_size_MHz": 25.9, "highest_NQR_line_MHz": 13.0}, "Np": {"Vzz_1e21_V_per_m2": null}, "F": {"Vzz_1e21_V_per_m2": 4.35, "asymmetry": 0.05}}}, "structure": {"cell": {"a": 5.992, "c": 11.737}, "sites": [["K", "2a", 0, 0, 0], ["K", "2c", 0, 0.5, 0.25], ["Ba", "2b", 0, 0, 0.5], ["Np", "2d", 0, 0.5, 0.75], ["F", "16j", 0.2179, 0.2777, 0.6369]], "relaxed_in": "r²SCAN+U (U = 1 eV on Np)", "starting_structure": "a calculated one from the Alexandria database"}, "ground_state": {"method": "r²SCAN+U", "program": "dft", "energy_above_hull_meV_per_atom": 3, "magnetic_order": "ferromagnetic", "kind_of_order_is_decided_in_this_method": false}, "notes_on_the_results": {"notes": ["In 10²¹ V/m², Vzz comes out as −1.09 (asymmetry 0.00) at Np. That isn't given as a value, since the f shell may be partly filled, and this calculation can't be relied on for which of its orbitals are filled.", "The remaining notes are on the crystal's structure and ground state.", "The magnetic order is undecided, since the lowest states are too close to rank with confidence.", "The electrons with a U may settle in several states, and this is the lowest that a search found in this cell."]}, "run_times": {"this_property": ["r²SCAN+U single point with electric field gradients (12 atoms, 200 k-points, spin-polarised): 78 s on 4 vCPUs (Intel Xeon)."]}}